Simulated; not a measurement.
{"material": "amorphous Nb₀.₇Hf₀.₃O₂.₃₅ on GaN", "family": "amorphous insulators on GaN and silicon carbide", "design": {"channel": "GaN", "host": "Nb", "guest": "Hf", "share": 0.3, "nitrogen": 0}, "what": "one periodic stack of amorphous Nb₀.₇Hf₀.₃O₂.₃₅ and GaN(0001), with two interfaces", "formula": "Ga120Hf9Nb22H18N120O82", "method": "Quenched from the melt with the learned potential PET-MAD, and partly relaxed in r²SCAN with the channel's inner planes held. The barriers use this stack's line-up, HSE06 edges for the channel, and dielectric-dependent PBE0 edges for the vibrating glass. The channel is two mirrored halves, whose backs are capped with hydrogen and face each other across a gap.", "check_against_measurements": {"summary": "Barriers for holes were compared with 18 photoemission values from three groups, mostly of simple oxides on GaN. A change of insulator within one group's values was 0.63 eV off, against 1.03 eV for predicting no change, but among the metal oxides alone it was hardly better than predicting no change. Barriers for electrons failed the same check (1.6 eV off, no better than no change), and oxynitrides, the interface's own dipole and the other properties are unchecked.", "properties": {"barrier for holes": {"bar": "missed, with an error in a change of 0.63 eV, where 0.5 was allowed and predicting no change gives 1.03", "least_change_taken_as_resolved": "0.65 eV"}}, "failed": {"barrier for electrons": "an error in a change of 1.63 eV, against a bar of 0.50 and 1.60 for predicting no change"}}, "known_limit": "Against 12 measured cases on GaN and SiC, ten of this method's conduction edges were within about 0.8 eV, as often high as low. MgO's was about 3 eV too low, and that of an oxide of Al and Ti 1.5 eV too high. So a change in the barrier for electrons between insulators was no better than predicting none.", "caveats": ["By our own rule, a cell is partly crystallised if its cations' strongest Bragg peak is over half a perfect crystal's. Glassy ones have 0.15 to 0.4 of it, and some lie between.", "The hybrid's gaps of these glasses can miss those of real films by about 2 eV either way. Silica's is 9.9 eV against a measured 8.9 (Afanas'ev and Stesmans, 2000), and MgO's barriers on GaN are 2.3 eV for holes and 0.1 for electrons, against a measured 1.2 and 2.8 (Supardan and colleagues, 2019)."], "quench_ps": 13.8, "partly_crystallised": false, "strongest_bragg_peak_of_the_cations": 0.449, "barriers_ev": {"electrons": 0.507, "holes": 1.88}, "r2scan_gap_at_one_k_point_ev": 2.032, "largest_force_left_ev_angstrom": 0.615, "structure_from_learned_potential": {"lattice_angstrom": [[9.567, 5.524, 0.0], [-9.567, 5.524, 0.0], [0.0, 0.0, 48.75]], "sites_fractional": [["Ga", 0.0057, 0.5019, 0.5764], ["Ga", 0.1703, 0.8355, 0.575], ["Ga", 0.003, 0.0001, 0.5784], ["Ga", 0.1716, 0.3382, 0.573], ["Ga", 0.3349, 0.6709, 0.5754], ["Ga", 0.3337, 0.1699, 0.576], ["Ga", 0.5022, 0.5018, 0.5751], ["Ga", 0.6718, 0.8353, 0.5747], ["Ga", 0.5021, 0.0048, 0.5764], ["Ga", 0.6722, 0.338, 0.5738], ["Ga", 0.8367, 0.6674, 0.5758], ["Ga", 0.8392, 0.1702, 0.5776], ["N", 0.1703, 0.6688, 0.5621], ["N", 0.3367, 0.0052, 0.5627], ["N", 0.1676, 0.167, 0.5628], ["N", 0.3384, 0.5064, 0.5617], ["N", 0.5037, 0.8391, 0.5631], ["N", 0.5017, 0.3355, 0.5623], ["N", 0.6694, 0.6664, 0.5622], ["N", 0.8379, 0.0028, 0.5637], ["N", 0.6716, 0.1686, 0.5631], ["N", 0.8392, 0.5021, 0.5624], ["N", 0.0023, 0.8355, 0.5621], ["N", 0.0024, 0.3341, 0.5617], ["Ga", 0.1668, 0.6666, 0.5224], ["Ga", 0.3337, 0.0007, 0.5226], ["Ga", 0.1662, 0.1654, 0.5227], ["Ga", 0.3342, 0.5013, 0.5219], ["Ga", 0.5004, 0.8343, 0.5227], ["Ga", 0.4997, 0.3334, 0.5223], ["Ga", 0.6673, 0.6664, 0.5223], ["Ga", 0.835, 0.0011, 0.5232], ["Ga", 0.6678, 0.1664, 0.5228], ["Ga", 0.8349, 0.5009, 0.5224], ["Ga", 0.0002, 0.834, 0.5227], ["Ga", 0.9995, 0.3332, 0.5223], ["N", 0.0, 0.5, 0.5091], ["N", 0.1667, 0.8333, 0.5091], ["N", 0.0, 0.0, 0.5091], ["N", 0.1667, 0.3333, 0.5091], ["N", 0.3333, 0.6667, 0.5091], ["N", 0.3333, 0.1667, 0.5091], ["N", 0.5, 0.5, 0.5091], ["N", 0.6667, 0.8333, 0.5091], ["N", 0.5, 0.0, 0.5091], ["N", 0.6667, 0.3333, 0.5091], ["N", 0.8333, 0.6667, 0.5091], ["N", 0.8333, 0.1667, 0.5091], ["Ga", 0.0, 0.5, 0.469], ["Ga", 0.1667, 0.8333, 0.469], ["Ga", 0.0, 0.0, 0.469], ["Ga", 0.1667, 0.3333, 0.469], ["Ga", 0.3333, 0.6667, 0.469], ["Ga", 0.3333, 0.1667, 0.469], ["Ga", 0.5, 0.5, 0.469], ["Ga", 0.6667, 0.8333, 0.469], ["Ga", 0.5, 0.0, 0.469], ["Ga", 0.6667, 0.3333, 0.469], ["Ga", 0.8333, 0.6667, 0.469], ["Ga", 0.8333, 0.1667, 0.469], ["N", 0.1667, 0.6667, 0.4559], ["N", 0.3333, 1.0, 0.4559], ["N", 0.1667, 0.1667, 0.4559], ["N", 0.3333, 0.5, 0.4559], ["N", 0.5, 0.8333, 0.4559], ["N", 0.5, 0.3333, 0.4559], ["N", 0.6667, 0.6667, 0.4559], ["N", 0.8333, 1.0, 0.4559], ["N", 0.6667, 0.1667, 0.4559], ["N", 0.8333, 0.5, 0.4559], ["N", 0.0, 0.8333, 0.4559], ["N", 1.0, 0.3333, 0.4559], ["Ga", 0.1667, 0.6667, 0.4157], ["Ga", 0.3333, 1.0, 0.4157], ["Ga", 0.1667, 0.1667, 0.4157], ["Ga", 0.3333, 0.5, 0.4157], ["Ga", 0.5, 0.8333, 0.4157], ["Ga", 0.5, 0.3333, 0.4157], ["Ga", 0.6667, 0.6667, 0.4157], ["Ga", 0.8333, 1.0, 0.4157], ["Ga", 0.6667, 0.1667, 0.4157], ["Ga", 0.8333, 0.5, 0.4157], ["Ga", 0.0, 0.8333, 0.4157], ["Ga", 1.0, 0.3333, 0.4157], ["N", 0.0, 0.5, 0.4026], ["N", 0.1667, 0.8333, 0.4026], ["N", 0.0, 0.0, 0.4026], ["N", 0.1667, 0.3333, 0.4026], ["N", 0.3333, 0.6667, 0.4026], ["N", 0.3333, 0.1667, 0.4026], ["N", 0.5, 0.5, 0.4026], ["N", 0.6667, 0.8333, 0.4026], ["N", 0.5, 0.0, 0.4026], ["N", 0.6667, 0.3333, 0.4026], ["N", 0.8333, 0.6667, 0.4026], ["N", 0.8333, 0.1667, 0.4026], ["Ga", 0.0, 0.5, 0.3624], ["Ga", 0.1667, 0.8333, 0.3624], ["Ga", 0.0, 0.0, 0.3624], ["Ga", 0.1667, 0.3333, 0.3624], ["Ga", 0.3333, 0.6667, 0.3624], ["Ga", 0.3333, 0.1667, 0.3624], ["Ga", 0.5, 0.5, 0.3624], ["Ga", 0.6667, 0.8333, 0.3624], ["Ga", 0.5, 0.0, 0.3624], ["Ga", 0.6667, 0.3333, 0.3624], ["Ga", 0.8333, 0.6667, 0.3624], ["Ga", 0.8333, 0.1667, 0.3624], ["N", 0.1667, 0.6667, 0.3493], ["N", 0.3333, 1.0, 0.3493], ["N", 0.1667, 0.1667, 0.3493], ["N", 0.3333, 0.5, 0.3493], ["N", 0.5, 0.8333, 0.3493], ["N", 0.5, 0.3333, 0.3493], ["N", 0.6667, 0.6667, 0.3493], ["N", 0.8333, 1.0, 0.3493], ["N", 0.6667, 0.1667, 0.3493], ["N", 0.8333, 0.5, 0.3493], ["N", 0.0, 0.8333, 0.3493], ["N", 1.0, 0.3333, 0.3493], ["H", 0.3333, 1.0, 0.3284], ["H", 0.1667, 0.1667, 0.3284], ["H", 0.3333, 0.5, 0.3284], ["H", 0.5, 0.8333, 0.3284], ["H", 0.6667, 0.6667, 0.3284], ["H", 0.6667, 0.1667, 0.3284], ["H", 0.8333, 0.5, 0.3284], ["H", 0.0, 0.8333, 0.3284], ["H", 1.0, 0.3333, 0.3284], ["Ga", 0.9983, 0.5, 0.9986], ["Ga", 0.1697, 0.84, 0.0009], ["Ga", 0.9994, 0.0006, 0.0011], ["Ga", 0.165, 0.3347, 0.0006], ["Ga", 0.3354, 0.6676, 0.0005], ["Ga", 0.3382, 0.1698, 0.0008], ["Ga", 0.4988, 0.4991, 0.0003], ["Ga", 0.6662, 0.8338, 0.0015], ["Ga", 0.5015, 0.0024, 0.0016], ["Ga", 0.6687, 0.3378, 0.9997], ["Ga", 0.8379, 0.6693, 0.9989], ["Ga", 0.836, 0.1685, 0.0016], ["N", 0.1673, 0.6691, 0.0118], ["N", 0.3357, 0.0032, 0.0147], ["N", 0.1679, 0.168, 0.0124], ["N", 0.3334, 0.4998, 0.014], ["N", 0.5002, 0.8345, 0.0137], ["N", 0.5025, 0.3365, 0.0139], ["N", 0.6678, 0.666, 0.0121], ["N", 0.8334, 0.9999, 0.0146], ["N", 0.669, 0.1706, 0.0129], ["N", 0.8346, 0.503, 0.0134], ["N", 0.0007, 0.8351, 0.0138], ["N", 0.0007, 0.3363, 0.0136], ["Ga", 0.1663, 0.6666, 0.0526], ["Ga", 0.3334, 0.0004, 0.0539], ["Ga", 0.1671, 0.1669, 0.053], ["Ga", 0.3336, 0.4998, 0.0534], ["Ga", 0.4999, 0.8333, 0.0536], ["Ga", 0.5007, 0.3339, 0.0534], ["Ga", 0.6672, 0.666, 0.0528], ["Ga", 0.8336, 1.0, 0.0539], ["Ga", 0.6671, 0.1678, 0.0532], ["Ga", 0.8337, 0.5005, 0.0529], ["Ga", 0.9997, 0.8331, 0.0534], ["Ga", 0.0003, 0.3343, 0.0533], ["N", 0.0, 0.5, 0.0664], ["N", 0.1667, 0.8333, 0.0664], ["N", 0.0, 0.0, 0.0664], ["N", 0.1667, 0.3333, 0.0664], ["N", 0.3333, 0.6667, 0.0664], ["N", 0.3333, 0.1667, 0.0664], ["N", 0.5, 0.5, 0.0664], ["N", 0.6667, 0.8333, 0.0664], ["N", 0.5, 0.0, 0.0664], ["N", 0.6667, 0.3333, 0.0664], ["N", 0.8333, 0.6667, 0.0664], ["N", 0.8333, 0.1667, 0.0664], ["Ga", 0.0, 0.5, 0.1066], ["Ga", 0.1667, 0.8333, 0.1066], ["Ga", 0.0, 0.0, 0.1066], ["Ga", 0.1667, 0.3333, 0.1066], ["Ga", 0.3333, 0.6667, 0.1066], ["Ga", 0.3333, 0.1667, 0.1066], ["Ga", 0.5, 0.5, 0.1066], ["Ga", 0.6667, 0.8333, 0.1066], ["Ga", 0.5, 0.0, 0.1066], ["Ga", 0.6667, 0.3333, 0.1066], ["Ga", 0.8333, 0.6667, 0.1066], ["Ga", 0.8333, 0.1667, 0.1066], ["N", 0.1667, 0.6667, 0.1197], ["N", 0.3333, 1.0, 0.1197], ["N", 0.1667, 0.1667, 0.1197], ["N", 0.3333, 0.5, 0.1197], ["N", 0.5, 0.8333, 0.1197], ["N", 0.5, 0.3333, 0.1197], ["N", 0.6667, 0.6667, 0.1197], ["N", 0.8333, 1.0, 0.1197], ["N", 0.6667, 0.1667, 0.1197], ["N", 0.8333, 0.5, 0.1197], ["N", 0.0, 0.8333, 0.1197], ["N", 1.0, 0.3333, 0.1197], ["Ga", 0.1667, 0.6667, 0.1598], ["Ga", 0.3333, 1.0, 0.1598], ["Ga", 0.1667, 0.1667, 0.1598], ["Ga", 0.3333, 0.5, 0.1598], ["Ga", 0.5, 0.8333, 0.1598], ["Ga", 0.5, 0.3333, 0.1598], ["Ga", 0.6667, 0.6667, 0.1598], ["Ga", 0.8333, 1.0, 0.1598], ["Ga", 0.6667, 0.1667, 0.1598], ["Ga", 0.8333, 0.5, 0.1598], ["Ga", 0.0, 0.8333, 0.1598], ["Ga", 1.0, 0.3333, 0.1598], ["N", 0.0, 0.5, 0.173], ["N", 0.1667, 0.8333, 0.173], ["N", 0.0, 0.0, 0.173], ["N", 0.1667, 0.3333, 0.173], ["N", 0.3333, 0.6667, 0.173], ["N", 0.3333, 0.1667, 0.173], ["N", 0.5, 0.5, 0.173], ["N", 0.6667, 0.8333, 0.173], ["N", 0.5, 0.0, 0.173], ["N", 0.6667, 0.3333, 0.173], ["N", 0.8333, 0.6667, 0.173], ["N", 0.8333, 0.1667, 0.173], ["Ga", 0.0, 0.5, 0.2131], ["Ga", 0.1667, 0.8333, 0.2131], ["Ga", 0.0, 0.0, 0.2131], ["Ga", 0.1667, 0.3333, 0.2131], ["Ga", 0.3333, 0.6667, 0.2131], ["Ga", 0.3333, 0.1667, 0.2131], ["Ga", 0.5, 0.5, 0.2131], ["Ga", 0.6667, 0.8333, 0.2131], ["Ga", 0.5, 0.0, 0.2131], ["Ga", 0.6667, 0.3333, 0.2131], ["Ga", 0.8333, 0.6667, 0.2131], ["Ga", 0.8333, 0.1667, 0.2131], ["N", 0.1667, 0.6667, 0.2262], ["N", 0.3333, 1.0, 0.2262], ["N", 0.1667, 0.1667, 0.2262], ["N", 0.3333, 0.5, 0.2262], ["N", 0.5, 0.8333, 0.2262], ["N", 0.5, 0.3333, 0.2262], ["N", 0.6667, 0.6667, 0.2262], ["N", 0.8333, 1.0, 0.2262], ["N", 0.6667, 0.1667, 0.2262], ["N", 0.8333, 0.5, 0.2262], ["N", 0.0, 0.8333, 0.2262], ["N", 1.0, 0.3333, 0.2262], ["H", 0.3333, 1.0, 0.2472], ["H", 0.1667, 0.1667, 0.2472], ["H", 0.3333, 0.5, 0.2472], ["H", 0.5, 0.8333, 0.2472], ["H", 0.6667, 0.6667, 0.2472], ["H", 0.6667, 0.1667, 0.2472], ["H", 0.8333, 0.5, 0.2472], ["H", 0.0, 0.8333, 0.2472], ["H", 1.0, 0.3333, 0.2472], ["O", 0.2566, 0.8417, 0.8256], ["O", 0.182, 0.0298, 0.9177], ["O", 0.088, 0.6136, 0.7199], ["O", 0.8669, 0.188, 0.6149], ["Nb", 0.8131, 0.989, 0.9442], ["O", 0.3529, 0.2012, 0.6148], ["O", 0.8591, 0.8602, 0.9137], ["O", 0.3928, 0.5102, 0.66], ["Nb", 0.5113, 0.3467, 0.9369], ["Nb", 0.3136, 0.3342, 0.6399], ["Nb", 0.8335, 0.1245, 0.883], ["O", 0.0252, 0.8384, 0.8684], ["O", 0.5993, 0.7634, 0.724], ["Hf", 0.5023, 0.1489, 0.8714], ["Nb", 0.1303, 0.9549, 0.8322], ["O", 0.721, 0.7999, 0.7769], ["O", 0.7986, 0.487, 0.6938], ["O", 0.0536, 0.6062, 0.8624], ["O", 0.1919, 0.35, 0.611], ["O", 0.822, 0.9742, 0.8668], ["O", 0.6392, 0.0187, 0.7484], ["O", 0.2716, 0.5363, 0.9094], ["O", 0.6792, 0.1477, 0.8762], ["O", 0.2331, 0.5727, 0.8291], ["Nb", 0.2108, 0.5813, 0.7447], ["O", 0.6597, 0.4894, 0.9209], ["O", 0.505, 0.593, 0.8636], ["O", 0.9452, 0.4678, 0.8156], ["O", 0.1822, 0.8967, 0.9645], ["O", 0.4786, 0.9974, 0.9643], ["O", 0.6686, 0.3693, 0.9624], ["O", 0.5322, 0.1058, 0.8313], ["Nb", 0.6141, 0.1719, 0.7558], ["O", 0.4976, 0.039, 0.6142], ["O", 0.7791, 0.2929, 0.7744], ["O", 0.4256, 0.3975, 0.8228], ["O", 0.3491, 0.6433, 0.9637], ["O", 0.1629, 0.3521, 0.9626], ["O", 0.7233, 0.3873, 0.842], ["Nb", 0.3901, 0.2715, 0.7945], ["O", 0.1205, 0.4125, 0.7549], ["O", 0.4826, 0.5048, 0.6137], ["Hf", 0.1926, 0.7939, 0.8855], ["Hf", 0.0222, 0.8637, 0.9369], ["O", 0.6214, 0.2185, 0.665], ["O", 0.3099, 0.8619, 0.9195], ["O", 0.85, 0.4207, 0.9001], ["O", 0.4405, 0.2885, 0.6615], ["O", 0.73, 0.03, 0.9152], ["O", 0.3116, 0.9904, 0.8701], ["O", 0.0288, 0.7325, 0.6682], ["Nb", 0.8892, 0.4319, 0.8635], ["O", 0.2917, 0.0851, 0.8116], ["O", 0.3777, 0.1841, 0.9638], ["Nb", 0.3572, 0.0139, 0.941], ["O", 0.8426, 0.1406, 0.9647], ["O", 0.6582, 0.8035, 0.6123], ["O", 0.2232, 0.3511, 0.8724], ["Nb", 0.5863, 0.8254, 0.7597], ["O", 0.6897, 0.5515, 0.8146], ["Hf", 0.5972, 0.349, 0.6909], ["Nb", 0.1811, 0.1968, 0.8926], ["O", 0.8744, 0.687, 0.9614], ["O", 0.5607, 0.7617, 0.6674], ["O", 0.3297, 0.744, 0.8741], ["O", 0.774, 0.779, 0.8378], ["O", 0.5753, 0.3174, 0.7821], ["O", 0.5492, 0.4978, 0.7023], ["Nb", 0.5244, 0.1976, 0.6321], ["O", 0.6741, 0.8465, 0.9636], ["O", 0.3631, 0.6866, 0.6139], ["O", 0.0128, 0.7487, 0.8185], ["O", 0.9756, 0.9856, 0.9629], ["O", 0.4365, 0.0518, 0.7725], ["O", 0.1522, 0.2644, 0.6583], ["Nb", 0.5837, 0.4905, 0.8499], ["O", 0.0099, 0.4369, 0.6687], ["O", 0.4718, 0.4753, 0.9617], ["O", 0.0195, 0.703, 0.9163], ["O", 0.0318, 0.488, 0.6126], ["Hf", 0.0244, 0.3369, 0.6335], ["O", 0.0154, 0.982, 0.6155], ["Nb", 0.5034, 0.6765, 0.6311], ["O", 0.1466, 0.0937, 0.8594], ["Hf", 0.3127, 0.5635, 0.8669], ["O", 0.0022, 0.9632, 0.8106], ["O", 0.008, 0.162, 0.9063], ["O", 0.4833, 0.1741, 0.916], ["Hf", 0.0128, 0.8162, 0.6306], ["O", 0.3366, 0.328, 0.9196], ["Nb", 0.1233, 0.6383, 0.8142], ["Nb", 0.4277, 0.9679, 0.8075], ["O", 0.9683, 0.4855, 0.962], ["O", 0.8528, 0.5946, 0.7776], ["Nb", 0.4895, 0.6254, 0.6961], ["O", 0.1709, 0.8313, 0.6121], ["O", 0.6583, 0.338, 0.6121], ["O", 0.2998, 0.2954, 0.7688], ["O", 0.1684, 0.6676, 0.7778], ["Hf", 0.8399, 0.7537, 0.8018], ["Nb", 0.9881, 0.5704, 0.6866], ["Nb", 0.3094, 0.4872, 0.9427], ["O", 0.5787, 0.2395, 0.7244], ["Hf", 0.8583, 0.5246, 0.9365], ["O", 0.9489, 0.3005, 0.8628], ["Nb", 0.8428, 0.7984, 0.8737], ["Nb", 0.7722, 0.4379, 0.798], ["O", 0.7496, 0.6039, 0.8748], ["O", 0.5325, 0.8914, 0.7975], ["O", 0.3208, 0.5804, 0.712], ["O", 0.4929, 0.324, 0.8701], ["O", 0.4042, 0.6819, 0.7622], ["O", 0.8521, 0.6689, 0.613]]}, "structure_after_r2scan": {"lattice_angstrom": [[9.567, 5.524, 0.0], [-9.567, 5.524, 0.0], [0.0, 0.0, 48.75]], "sites_fractional": [["Ga", 0.0048, 0.501, 0.5758], ["Ga", 0.169, 0.8346, 0.5747], ["Ga", 0.0021, 0.9994, 0.5779], ["Ga", 0.1703, 0.3374, 0.5727], ["Ga", 0.3347, 0.6705, 0.575], ["Ga", 0.3327, 0.1693, 0.5758], ["Ga", 0.5012, 0.5011, 0.5749], ["Ga", 0.6704, 0.8344, 0.5743], ["Ga", 0.5009, 0.0049, 0.5762], ["Ga", 0.6705, 0.3368, 0.5743], ["Ga", 0.8359, 0.6667, 0.5753], ["Ga", 0.8378, 0.1689, 0.5767], ["N", 0.1697, 0.6683, 0.562], ["N", 0.3354, 0.0045, 0.5625], ["N", 0.167, 0.1668, 0.5626], ["N", 0.3377, 0.5058, 0.5615], ["N", 0.5031, 0.8393, 0.5629], ["N", 0.5012, 0.335, 0.5623], ["N", 0.6683, 0.6657, 0.5621], ["N", 0.8369, 0.0016, 0.5633], ["N", 0.6703, 0.1684, 0.563], ["N", 0.8376, 0.5006, 0.5624], ["N", 0.0015, 0.8347, 0.5618], ["N", 0.0017, 0.3334, 0.5614], ["Ga", 0.1668, 0.6666, 0.5223], ["Ga", 0.3336, 0.0007, 0.5225], ["Ga", 0.1661, 0.1655, 0.5225], ["Ga", 0.3342, 0.5012, 0.5219], ["Ga", 0.5003, 0.8345, 0.5226], ["Ga", 0.4998, 0.3335, 0.5223], ["Ga", 0.6672, 0.6663, 0.5222], ["Ga", 0.8348, 0.0009, 0.523], ["Ga", 0.6675, 0.1666, 0.5227], ["Ga", 0.8345, 0.5005, 0.5224], ["Ga", 0.0001, 0.8339, 0.5225], ["Ga", 0.9995, 0.3332, 0.5221], ["N", 0.0, 0.5, 0.5091], ["N", 0.1667, 0.8333, 0.5091], ["N", 0.0, 0.0, 0.5091], ["N", 0.1667, 0.3333, 0.5091], ["N", 0.3333, 0.6667, 0.5091], ["N", 0.3333, 0.1667, 0.5091], ["N", 0.5, 0.5, 0.5091], ["N", 0.6667, 0.8333, 0.5091], ["N", 0.5, 0.0, 0.5091], ["N", 0.6667, 0.3333, 0.5091], ["N", 0.8333, 0.6667, 0.5091], ["N", 0.8333, 0.1667, 0.5091], ["Ga", 0.0, 0.5, 0.469], ["Ga", 0.1667, 0.8333, 0.469], ["Ga", 0.0, 0.0, 0.469], ["Ga", 0.1667, 0.3333, 0.469], ["Ga", 0.3333, 0.6667, 0.469], ["Ga", 0.3333, 0.1667, 0.469], ["Ga", 0.5, 0.5, 0.469], ["Ga", 0.6667, 0.8333, 0.469], ["Ga", 0.5, 0.0, 0.469], ["Ga", 0.6667, 0.3333, 0.469], ["Ga", 0.8333, 0.6667, 0.469], ["Ga", 0.8333, 0.1667, 0.469], ["N", 0.1667, 0.6667, 0.4559], ["N", 0.3333, 1.0, 0.4559], ["N", 0.1667, 0.1667, 0.4559], ["N", 0.3333, 0.5, 0.4559], ["N", 0.5, 0.8333, 0.4559], ["N", 0.5, 0.3333, 0.4559], ["N", 0.6667, 0.6667, 0.4559], ["N", 0.8333, 1.0, 0.4559], ["N", 0.6667, 0.1667, 0.4559], ["N", 0.8333, 0.5, 0.4559], ["N", 0.0, 0.8333, 0.4559], ["N", 1.0, 0.3333, 0.4559], ["Ga", 0.1667, 0.6667, 0.4157], ["Ga", 0.3333, 1.0, 0.4157], ["Ga", 0.1667, 0.1667, 0.4157], ["Ga", 0.3333, 0.5, 0.4157], ["Ga", 0.5, 0.8333, 0.4157], ["Ga", 0.5, 0.3333, 0.4157], ["Ga", 0.6667, 0.6667, 0.4157], ["Ga", 0.8333, 1.0, 0.4157], ["Ga", 0.6667, 0.1667, 0.4157], ["Ga", 0.8333, 0.5, 0.4157], ["Ga", 0.0, 0.8333, 0.4157], ["Ga", 1.0, 0.3333, 0.4157], ["N", 0.0, 0.5, 0.4026], ["N", 0.1667, 0.8333, 0.4026], ["N", 0.0, 0.0, 0.4026], ["N", 0.1667, 0.3333, 0.4026], ["N", 0.3333, 0.6667, 0.4026], ["N", 0.3333, 0.1667, 0.4026], ["N", 0.5, 0.5, 0.4026], ["N", 0.6667, 0.8333, 0.4026], ["N", 0.5, 0.0, 0.4026], ["N", 0.6667, 0.3333, 0.4026], ["N", 0.8333, 0.6667, 0.4026], ["N", 0.8333, 0.1667, 0.4026], ["Ga", 0.0, 0.5, 0.3624], ["Ga", 0.1667, 0.8333, 0.3624], ["Ga", 0.0, 0.0, 0.3624], ["Ga", 0.1667, 0.3333, 0.3624], ["Ga", 0.3333, 0.6667, 0.3624], ["Ga", 0.3333, 0.1667, 0.3624], ["Ga", 0.5, 0.5, 0.3624], ["Ga", 0.6667, 0.8333, 0.3624], ["Ga", 0.5, 0.0, 0.3624], ["Ga", 0.6667, 0.3333, 0.3624], ["Ga", 0.8333, 0.6667, 0.3624], ["Ga", 0.8333, 0.1667, 0.3624], ["N", 0.1667, 0.6667, 0.3493], ["N", 0.3333, 1.0, 0.3493], ["N", 0.1667, 0.1667, 0.3493], ["N", 0.3333, 0.5, 0.3493], ["N", 0.5, 0.8333, 0.3493], ["N", 0.5, 0.3333, 0.3493], ["N", 0.6667, 0.6667, 0.3493], ["N", 0.8333, 1.0, 0.3493], ["N", 0.6667, 0.1667, 0.3493], ["N", 0.8333, 0.5, 0.3493], ["N", 0.0, 0.8333, 0.3493], ["N", 1.0, 0.3333, 0.3493], ["H", 0.3333, 1.0, 0.3284], ["H", 0.1667, 0.1667, 0.3284], ["H", 0.3333, 0.5, 0.3284], ["H", 0.5, 0.8333, 0.3284], ["H", 0.6667, 0.6667, 0.3284], ["H", 0.6667, 0.1667, 0.3284], ["H", 0.8333, 0.5, 0.3284], ["H", 0.0, 0.8333, 0.3284], ["H", 1.0, 0.3333, 0.3284], ["Ga", 0.995, 0.4956, 0.9985], ["Ga", 0.167, 0.8362, 0.0005], ["Ga", 0.9964, 0.9979, 0.0006], ["Ga", 0.1631, 0.3323, 0.001], ["Ga", 0.3332, 0.6644, 0.9998], ["Ga", 0.3353, 0.1674, 0.0011], ["Ga", 0.4965, 0.4974, 0.0008], ["Ga", 0.6648, 0.8308, 0.0021], ["Ga", 0.4995, 0.9987, 0.0011], ["Ga", 0.6659, 0.3349, 0.9997], ["Ga", 0.8348, 0.6658, 0.9994], ["Ga", 0.8337, 0.1657, 0.0012], ["N", 0.1649, 0.666, 0.0114], ["N", 0.3334, 0.9998, 0.014], ["N", 0.1653, 0.165, 0.0124], ["N", 0.331, 0.4979, 0.014], ["N", 0.4979, 0.8314, 0.0135], ["N", 0.5, 0.3336, 0.014], ["N", 0.6663, 0.6635, 0.0127], ["N", 0.832, 0.9981, 0.0145], ["N", 0.6662, 0.1672, 0.0125], ["N", 0.8322, 0.5, 0.0135], ["N", 0.9994, 0.8331, 0.0133], ["N", 0.9981, 0.3327, 0.0137], ["Ga", 0.166, 0.6662, 0.0524], ["Ga", 0.3332, 0.9999, 0.0536], ["Ga", 0.1665, 0.1665, 0.0531], ["Ga", 0.3332, 0.4998, 0.0535], ["Ga", 0.4993, 0.8329, 0.0535], ["Ga", 0.5005, 0.3337, 0.0535], ["Ga", 0.667, 0.6657, 0.0531], ["Ga", 0.8335, 0.0, 0.0539], ["Ga", 0.6667, 0.1673, 0.053], ["Ga", 0.8333, 0.5001, 0.053], ["Ga", 0.9996, 0.833, 0.0532], ["Ga", 0.9998, 0.3338, 0.0534], ["N", 0.0, 0.5, 0.0664], ["N", 0.1667, 0.8333, 0.0664], ["N", 0.0, 0.0, 0.0664], ["N", 0.1667, 0.3333, 0.0664], ["N", 0.3333, 0.6667, 0.0664], ["N", 0.3333, 0.1667, 0.0664], ["N", 0.5, 0.5, 0.0664], ["N", 0.6667, 0.8333, 0.0664], ["N", 0.5, 0.0, 0.0664], ["N", 0.6667, 0.3333, 0.0664], ["N", 0.8333, 0.6667, 0.0664], ["N", 0.8333, 0.1667, 0.0664], ["Ga", 0.0, 0.5, 0.1066], ["Ga", 0.1667, 0.8333, 0.1066], ["Ga", 0.0, 0.0, 0.1066], ["Ga", 0.1667, 0.3333, 0.1066], ["Ga", 0.3333, 0.6667, 0.1066], ["Ga", 0.3333, 0.1667, 0.1066], ["Ga", 0.5, 0.5, 0.1066], ["Ga", 0.6667, 0.8333, 0.1066], ["Ga", 0.5, 0.0, 0.1066], ["Ga", 0.6667, 0.3333, 0.1066], ["Ga", 0.8333, 0.6667, 0.1066], ["Ga", 0.8333, 0.1667, 0.1066], ["N", 0.1667, 0.6667, 0.1197], ["N", 0.3333, 1.0, 0.1197], ["N", 0.1667, 0.1667, 0.1197], ["N", 0.3333, 0.5, 0.1197], ["N", 0.5, 0.8333, 0.1197], ["N", 0.5, 0.3333, 0.1197], ["N", 0.6667, 0.6667, 0.1197], ["N", 0.8333, 1.0, 0.1197], ["N", 0.6667, 0.1667, 0.1197], ["N", 0.8333, 0.5, 0.1197], ["N", 0.0, 0.8333, 0.1197], ["N", 1.0, 0.3333, 0.1197], ["Ga", 0.1667, 0.6667, 0.1598], ["Ga", 0.3333, 1.0, 0.1598], ["Ga", 0.1667, 0.1667, 0.1598], ["Ga", 0.3333, 0.5, 0.1598], ["Ga", 0.5, 0.8333, 0.1598], ["Ga", 0.5, 0.3333, 0.1598], ["Ga", 0.6667, 0.6667, 0.1598], ["Ga", 0.8333, 1.0, 0.1598], ["Ga", 0.6667, 0.1667, 0.1598], ["Ga", 0.8333, 0.5, 0.1598], ["Ga", 0.0, 0.8333, 0.1598], ["Ga", 1.0, 0.3333, 0.1598], ["N", 0.0, 0.5, 0.173], ["N", 0.1667, 0.8333, 0.173], ["N", 0.0, 0.0, 0.173], ["N", 0.1667, 0.3333, 0.173], ["N", 0.3333, 0.6667, 0.173], ["N", 0.3333, 0.1667, 0.173], ["N", 0.5, 0.5, 0.173], ["N", 0.6667, 0.8333, 0.173], ["N", 0.5, 0.0, 0.173], ["N", 0.6667, 0.3333, 0.173], ["N", 0.8333, 0.6667, 0.173], ["N", 0.8333, 0.1667, 0.173], ["Ga", 0.0, 0.5, 0.2131], ["Ga", 0.1667, 0.8333, 0.2131], ["Ga", 0.0, 0.0, 0.2131], ["Ga", 0.1667, 0.3333, 0.2131], ["Ga", 0.3333, 0.6667, 0.2131], ["Ga", 0.3333, 0.1667, 0.2131], ["Ga", 0.5, 0.5, 0.2131], ["Ga", 0.6667, 0.8333, 0.2131], ["Ga", 0.5, 0.0, 0.2131], ["Ga", 0.6667, 0.3333, 0.2131], ["Ga", 0.8333, 0.6667, 0.2131], ["Ga", 0.8333, 0.1667, 0.2131], ["N", 0.1667, 0.6667, 0.2262], ["N", 0.3333, 1.0, 0.2262], ["N", 0.1667, 0.1667, 0.2262], ["N", 0.3333, 0.5, 0.2262], ["N", 0.5, 0.8333, 0.2262], ["N", 0.5, 0.3333, 0.2262], ["N", 0.6667, 0.6667, 0.2262], ["N", 0.8333, 1.0, 0.2262], ["N", 0.6667, 0.1667, 0.2262], ["N", 0.8333, 0.5, 0.2262], ["N", 0.0, 0.8333, 0.2262], ["N", 1.0, 0.3333, 0.2262], ["H", 0.3333, 1.0, 0.2472], ["H", 0.1667, 0.1667, 0.2472], ["H", 0.3333, 0.5, 0.2472], ["H", 0.5, 0.8333, 0.2472], ["H", 0.6667, 0.6667, 0.2472], ["H", 0.6667, 0.1667, 0.2472], ["H", 0.8333, 0.5, 0.2472], ["H", 0.0, 0.8333, 0.2472], ["H", 1.0, 0.3333, 0.2472], ["O", 0.2838, 0.774, 0.8161], ["O", 0.1556, 0.0279, 0.9167], ["O", 0.0579, 0.5907, 0.719], ["O", 0.8625, 0.1835, 0.614], ["Nb", 0.8016, 0.9793, 0.9441], ["O", 0.3485, 0.2002, 0.6144], ["O", 0.8425, 0.8408, 0.9147], ["O", 0.382, 0.507, 0.6595], ["Nb", 0.4979, 0.3468, 0.937], ["Nb", 0.3048, 0.33, 0.64], ["Nb", 0.7564, 0.0667, 0.8838], ["O", 0.9828, 0.7839, 0.8726], ["O", 0.5869, 0.7554, 0.7245], ["Hf", 0.4251, 0.0873, 0.8752], ["Nb", 0.0656, 0.9111, 0.832], ["O", 0.6789, 0.785, 0.7787], ["O", 0.7731, 0.4821, 0.691], ["O", 0.0284, 0.5551, 0.8653], ["O", 0.1869, 0.3485, 0.6107], ["O", 0.7336, 0.9066, 0.8689], ["O", 0.6128, 0.0122, 0.7416], ["O", 0.2362, 0.5162, 0.9107], ["O", 0.6054, 0.091, 0.8785], ["O", 0.1834, 0.5002, 0.8296], ["Nb", 0.1866, 0.5618, 0.7417], ["O", 0.6514, 0.4862, 0.9212], ["O", 0.4484, 0.5459, 0.8589], ["O", 0.9079, 0.4407, 0.8185], ["O", 0.1764, 0.8821, 0.9626], ["O", 0.4747, 0.9872, 0.9632], ["O", 0.6617, 0.3612, 0.9624], ["O", 0.4865, 0.0846, 0.8349], ["Nb", 0.5948, 0.1568, 0.7583], ["O", 0.4935, 0.0404, 0.6138], ["O", 0.7594, 0.2809, 0.7761], ["O", 0.3908, 0.3437, 0.8191], ["O", 0.3396, 0.6386, 0.9628], ["O", 0.1535, 0.3399, 0.963], ["O", 0.6892, 0.3744, 0.8423], ["Nb", 0.3508, 0.2066, 0.7916], ["O", 0.1266, 0.3889, 0.7452], ["O", 0.4809, 0.5034, 0.6135], ["Hf", 0.1543, 0.7563, 0.8848], ["Hf", 0.0046, 0.8463, 0.9371], ["O", 0.6075, 0.2112, 0.6661], ["O", 0.3127, 0.899, 0.9109], ["O", 0.8146, 0.3962, 0.9004], ["O", 0.4278, 0.2813, 0.6618], ["O", 0.6799, 0.9896, 0.9185], ["O", 0.2373, 0.9347, 0.8613], ["O", 0.0196, 0.725, 0.6676], ["Nb", 0.8511, 0.3959, 0.8639], ["O", 0.2433, 0.0272, 0.8123], ["O", 0.3654, 0.1733, 0.9637], ["Nb", 0.3516, 0.0101, 0.9423], ["O", 0.8308, 0.1306, 0.9643], ["O", 0.6546, 0.8011, 0.6118], ["O", 0.1825, 0.3138, 0.8755], ["Nb", 0.5642, 0.8299, 0.7575], ["O", 0.6593, 0.5448, 0.8157], ["Hf", 0.5767, 0.335, 0.6925], ["Nb", 0.1132, 0.147, 0.8925], ["O", 0.8663, 0.6751, 0.9617], ["O", 0.5619, 0.7548, 0.6672], ["O", 0.2971, 0.7149, 0.8719], ["O", 0.8314, 0.8034, 0.8364], ["O", 0.5549, 0.3046, 0.7832], ["O", 0.5257, 0.4839, 0.7028], ["Nb", 0.517, 0.1954, 0.6325], ["O", 0.6735, 0.8337, 0.9644], ["O", 0.3614, 0.6844, 0.6134], ["O", 0.0307, 0.731, 0.8223], ["O", 0.9683, 0.9752, 0.9626], ["O", 0.4021, 0.0525, 0.7732], ["O", 0.1419, 0.2584, 0.6578], ["Nb", 0.5274, 0.4406, 0.8475], ["O", 0.986, 0.4262, 0.6675], ["O", 0.4658, 0.4725, 0.9631], ["O", 0.0133, 0.6834, 0.9186], ["O", 0.0274, 0.4837, 0.6121], ["Hf", 0.0157, 0.3318, 0.6331], ["O", 0.0129, 0.981, 0.6149], ["Nb", 0.5011, 0.6731, 0.6307], ["O", 0.0557, 0.0405, 0.8608], ["Hf", 0.2651, 0.5249, 0.8682], ["O", 0.9861, 0.925, 0.799], ["O", 0.9436, 0.1201, 0.907], ["O", 0.4623, 0.172, 0.9168], ["Hf", 0.0094, 0.8151, 0.6305], ["O", 0.338, 0.3407, 0.9207], ["Nb", 0.1046, 0.596, 0.8142], ["Nb", 0.4049, 0.9564, 0.8078], ["O", 0.9589, 0.4686, 0.9622], ["O", 0.8331, 0.5832, 0.7796], ["Nb", 0.4791, 0.6204, 0.6957], ["O", 0.1653, 0.828, 0.6118], ["O", 0.6525, 0.3352, 0.6125], ["O", 0.2602, 0.2296, 0.7661], ["O", 0.1102, 0.5874, 0.7771], ["Hf", 0.8068, 0.7374, 0.7976], ["Nb", 0.9636, 0.5583, 0.6853], ["Nb", 0.2955, 0.4767, 0.9428], ["O", 0.5676, 0.2371, 0.7276], ["Hf", 0.8427, 0.5045, 0.9378], ["O", 0.8766, 0.2411, 0.863], ["Nb", 0.8088, 0.772, 0.8753], ["Nb", 0.7425, 0.423, 0.8004], ["O", 0.6895, 0.5867, 0.8723], ["O", 0.5548, 0.9525, 0.7917], ["O", 0.3136, 0.5949, 0.7097], ["O", 0.4418, 0.2732, 0.8683], ["O", 0.3781, 0.7057, 0.7601], ["O", 0.8509, 0.6686, 0.6125]]}, "definitions": "The barrier for holes is the channel's valence edge less the insulator's, and that for electrons is the insulator's conduction edge less the channel's. By our own rule, the glass's valence edge passes over one filled level for every 20 anions, which in oxides usually puts it 0.2 to 0.7 eV under the highest, and with nitrogen can put it further. Its conduction edge passes over up to as many empty levels that are spread over fewer than ten atoms.", "run_times": ["r²SCAN and HSE06 on the channel's crystal (4 atoms): 11 s on 16 vCPUs (Intel Xeon).", "melt, quench and vibrations of the glass with PET-MAD, 6 runs (97 atoms): 1,146 to 1,656 s each on 4 vCPUs (Intel Xeon).", "r²SCAN relaxation of the glass in the DFT code, 6 runs (97 atoms): 334 to 784 s each on 16 vCPUs (AMD EPYC).", "levels of the glass in the DFT code, once with HSE06 and twice with dielectric-dependent PBE0, 6 runs (97 atoms): 303 to 665 s each on 16 vCPUs (AMD EPYC, Intel Xeon).", "melt and quench of the insulator on the channel with PET-MAD, 10 runs (281 atoms): 1,244 to 2,333 s each on 16 vCPUs (AMD EPYC).", "r²SCAN relaxation of the stack in the DFT code, 10 runs (371 atoms): 464 to 2,233 s each on 16 vCPUs (AMD EPYC, Intel Xeon)."]}